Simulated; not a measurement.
{"formula": "PtS", "space_group": "P4_2/mmc", "property": "the gap, split-off energies, and Rashba and valley splittings of an insulator", "method": {"name": "a study of the band edges with spin–orbit coupling, starting from the crystal as relaxed in r²SCAN", "program": "dft", "settings": {"functional": "r2SCAN"}, "run_in": "r²SCAN with spin–orbit coupling", "as_run": ["The DFT code calculated the crystal again in r²SCAN with spin–orbit coupling, self-consistently and with no atom moved."], "in_general": "The DFT code finds the band edges self-consistently with spin–orbit coupling, on the ground state's structure. A Rashba or other linear coefficient is half the slope at which the spins' branches part, from where time reversal joins them. In r²SCAN, split-off energies lie typically 5% under the measurements in Carrier and Wei (arXiv:cond-mat/0403409). One giant Rashba splitting matches Sakano's photoemission (arXiv:1205.3005). The gaps are too narrow. The DFT code gives the levels and spins. Our own scripts take their differences and slopes, and take the crystal field out of a split-off energy by Hopfield's model."}, "notes": ["The DFT code calculated the crystal again in r²SCAN with spin–orbit coupling, self-consistently and with no atom moved.", "The crystal has an inversion, which with time reversal keeps every level twofold, so no band's spins are split."], "values": {"band_gap_with_spin–orbit_coupling_in_r²SCAN_in_eV": 0.7, "split-off_energy_of_the_valence_edge_in_r²SCAN_in_eV": null, "spin_splitting_at_the_valence_edge_in_r²SCAN_in_meV": 0, "linear_coefficient_of_the_valence_edge's_spin_splitting_in_r²SCAN_in_eV_Å": 0, "share_of_Rashba's_pattern_in_the_valence_edge's_spins_in_r²SCAN_in_%": 0, "share_of_the_valence_edge's_spins_on_one_axis_in_r²SCAN_in_%": null, "overall_share_of_the_valence_edge's_spins_on_one_axis_in_r²SCAN_in_%": null, "split-off_energy_of_the_conduction_edge_in_r²SCAN_in_eV": null, "spin_splitting_at_the_conduction_edge_in_r²SCAN_in_meV": 0, "linear_coefficient_of_the_conduction_edge's_spin_splitting_in_r²SCAN_in_eV_Å": 0, "share_of_Rashba's_pattern_in_the_conduction_edge's_spins_in_r²SCAN_in_%": 0, "share_of_the_conduction_edge's_spins_on_one_axis_in_r²SCAN_in_%": null, "overall_share_of_the_conduction_edge's_spins_on_one_axis_in_r²SCAN_in_%": null, "valley_splitting_of_the_valence_edge_in_r²SCAN_in_meV": 0}, "structure": {"cell": {"a": 3.495, "c": 6.112}, "sites": [["Pt", "2c", 0, 0.5, 0], ["S", "2e", 0, 0, 0.25]], "relaxed_in": "r²SCAN", "starting_structure": "a measured one from the Crystallography Open Database"}, "notes_on_the_results": {"notes": ["Band gap with the coupling: 0.70 eV, direct, at M, against 0.79 eV without it.", "Without the coupling, neither edge is a threefold level that lies clear of the other bands, so no split-off energy is given."]}, "run_times": {"this_calculation": ["r²SCAN+SOC single point with band energies (4 atoms, 192 k-points, with a search for the band edges over many further k-points): 28 s on 4 vCPUs (AMD EPYC)."]}}